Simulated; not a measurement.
{"step": "CH2* → CH* + H*", "face": "Ir(100)", "about": "Part of a network of reactions for the thermal atomic layer deposition of Ir on itself. The slab was cut from the crystal at rev-vdW-DF2's lattice (a = 3.859 Å), and is 7.7 Å thick, with its lowest 60% of atoms held. In rev-vdW-DF2 its surface energy is 22% above that of the lowest face that was tried, (111). In rev-vdW-DF2's tests of this slab with Cl, CO and an adatom, a finer k-mesh than the energies' moved an energy of adsorption by up to 0.009 eV (0.5%), a wider cell (where the site was the same) by 0.02 eV (0.9%), and more held layers by 0.06 eV (3.3%), where the percentages are of those energies' mean size. This face is as it was cut. A real clean Ir(100) takes on a denser, nearly hexagonal top layer, which many adsorbates undo, and which wasn't calculated.", "method": "Plane-wave PAW DFT in our DFT code. rev-vdW-DF2 made the structures and vibrations, from starts that learned potentials proposed, and r²SCAN+rVV10, optB88-vdW and RPBE are single points on those structures. optB88-vdW is close kin to rev-vdW-DF2, so their agreement shows little, and RPBE has no dispersion, so it binds large fragments too weakly. A star marks what is adsorbed. Each fragment is alone in its cell on a clean face, where a film that grows is crowded and rough. Energies are electronic, with no zero-point energy unless they say so. The slab is Ir80, with its lowest 48 atoms held, in a cell of 1.19 nm² by 22.5 Å, with a dipole correction. Its k-mesh is 2×2 shifted for structures and 3×3 shifted for energies, which are extrapolated from a Gaussian smearing of 0.2 eV. Each energy had a search for lower electronic states. rev-vdW-DF2's also tested for a magnet, and the other methods have spin only where it found one. Wavenumbers are with the slab held still, so by the reduced mass the stretch of a bond to one of its atoms is too low, by up to about half where that atom is much the lighter. Reactants and products are each at their lowest found, and apart, from runs that aren't among those timed here. Atoms count as bonded within 1.22 times the sum of their covalent radii plus 0.1 Å, and hollows of different stacking aren't told apart.", "search": "The learned potential PET-MAD began 18 scans and 40 guesses with the bonds half made, and refined the lowest, which it also tried at 24 other places. Another learned potential climbed from 32 copies of the lowest tops. DFT tried 3 of the lowest paths, and a lower one may exist. Moves between sites and conformers are taken to be faster than the step. One calculator jumped between all these structures, which is the likely cause of any warning on its trajectory's energy.", "known_errors": ["Against 15 barriers of small molecules on Ru, Rh, Ir and NiAl, derived from measurements (three are those of functionals that match molecular beams, one of them RPBE), the mean absolute error was 0.41 eV (46% of the mean size) in rev-vdW-DF2, 0.50 (55%) in r²SCAN+rVV10, 0.35 (39%) in optB88-vdW and 0.16 (18%) in RPBE. On average rev-vdW-DF2 put the 7 from the gas 0.56 eV (77%) too low, the 5 splittings on the surface 0.29 eV (31%) too low and the 3 recombinations 0.28 eV (22%) too high. In rev-vdW-DF2, 29 differences between them of over 0.2 eV (0.87 on average) were 58% off, and 86% had the right sign. So rev-vdW-DF2 missed our pass mark (0.2 eV and 25%, with differences under 50% off and 85% right in sign). RPBE met it. Trends between faces are barely tested. No measured case had a halogen, a precursor or a large ligand, or was on Mo or a silicide.", "A random 162 steps were searched again on PET-MAD alone, about three times as hard and from another seed. In rev-vdW-DF2 its top was over 0.1 eV lower (about 14% of a typical barrier) in 24, and that much higher in 11. Only 10 of the lower ones were converged saddles that lead to the products, and those were at most 0.5 eV lower.", "As a test of the program alone, VASP made r²SCAN+rVV10 single points on the same structures for 1099 steps of smaller fragments without spin. Its barriers differed from our DFT code's by a mean 0.004 eV (0.6% of their mean size), and by at most 0.03."], "outcome": "The top is a saddle that was converged on DFT's forces, with a negative curvature along its mode. DFT relaxations from its two sides gave the structures before and after it. Those could stop at 0.05 eV/Å, so either may be a shelf and no true minimum.", "top_above_the_reactants_eV": {"rev-vdW-DF2": 0.28, "r²SCAN+rVV10": 0.2, "optB88-vdW": 0.41, "RPBE": 0.36, "range": "0.21 eV, 67% of their mean size (0.21 eV without RPBE)"}, "reaction_energy_eV": {"rev-vdW-DF2": -0.81, "r²SCAN+rVV10": -0.95, "optB88-vdW": -0.68, "RPBE": -0.71, "range": "0.27 eV, 34% of their mean size (0.27 eV without RPBE)", "signs": "agree"}, "rates": {"about": "By transition-state theory, at kT/h over the highest in free energy of the top and the two sides, with no tunnelling, diffusion or count of equivalent paths. Where two fragments meet, a constant is per site, and is to be multiplied by both coverages. The adsorbate's atoms vibrate harmonically on a rigid slab, with imaginary modes and those under 50 cm⁻¹ raised to that, which understates the entropy of what is loosely bound.", "°C": [200, 300, 400], "forward": {"rev-vdW-DF2_zero_point_change_to_the_top_eV": -0.17, "rev-vdW-DF2_prefactor_over_the_top_at_300_°C_per_s": "9.8e+12", "log10_rate_constant_per_s": {"rev-vdW-DF2": [11.8, 12.1, 12.3], "r²SCAN+rVV10": [12.6, 12.8, 12.9], "optB88-vdW": [10.4, 10.9, 11.3], "RPBE": [10.9, 11.3, 11.6], "range": [2.2, 1.9, 1.6], "range_without_RPBE": [2.2, 1.9, 1.6]}}, "backward": {"rev-vdW-DF2_zero_point_change_to_the_top_eV": -0.04, "rev-vdW-DF2_prefactor_over_the_top_at_300_°C_per_s": "1.3e+13", "log10_rate_constant_per_s": {"rev-vdW-DF2": [1.9, 3.9, 5.3], "r²SCAN+rVV10": [1.2, 3.3, 4.8], "optB88-vdW": [1.9, 3.9, 5.3], "RPBE": [2.0, 4.0, 5.4], "range": [0.8, 0.7, 0.6], "range_without_RPBE": [0.7, 0.6, 0.5]}}}, "in_rev-vdW-DF2": {"apart": {"CH2*": "C to 2 Ir", "CH*": "C to 4 Ir", "H*": "H to 2 Ir"}, "along_the_path": {"before": {"eV_against_the_top_on_the_structures_mesh": -0.04, "parting_C1–H3_Å": 1.23, "bonded": "C to 2 Ir"}, "top": {"eV_against_the_top_on_the_structures_mesh": 0.0, "parting_C1–H3_Å": 1.45, "bonded": "C to 4 Ir; H to 2 Ir"}, "after": {"eV_against_the_top_on_the_structures_mesh": -1.09, "parting_C1–H3_Å": 4.12, "bonded": "C to 4 Ir; H to 2 Ir"}}, "at_the_top": {"bonds_to_the_slab_Å": {"C1–Ir(s)": [2.06, 2.06, 2.46, 2.47], "H3–Ir(s)": [1.87, 1.87]}, "own_bonds_Å": {"C1–H2": 1.1}, "bader_charge_e": -0.34, "bader_charges_e": {"C1": -0.42, "H2": 0.11, "H3": -0.03}, "work_function_eV": {"clean": 5.81, "with_it": 5.56}, "d_band_centre_of_the_bonded_atoms_when_clean_eV": -2.02, "largest_move_of_a_slab_atom_Å": 0.07, "wavenumbers_cm-1": "574i 173 353 562 668 790 958 1342 2989", "structure_Å": "C1 0.00 0.00 1.20; H2 0.00 0.06 2.30; H3 0.00 -1.45 1.28; Ir(s) 1.35 1.06 0.06; Ir(s) 1.38 -1.67 0.03; Ir(s) -1.35 1.06 0.06; Ir(s) -1.38 -1.67 0.03"}}, "run_times": ["a search for a fragment's poses with the learned potential PET-MAD (83 atoms): 101 s on 16 vCPUs (Intel Xeon).", "a search for a step's saddles with the learned potential PET-MAD (83 atoms): 944 s on 16 vCPUs (AMD EPYC).", "rev-vdW-DF2 search for a saddle and its ends in our DFT code, with the learned potential PET-MAD choosing the steps, 2 runs (83 atoms): 486 to 1,927 s each on 16 vCPUs (AMD EPYC, Intel Xeon).", "rev-vdW-DF2 relaxation of a slab in our DFT code (80 atoms): 58 s on 16 vCPUs (Intel Xeon).", "rev-vdW-DF2 single point on a slab in our DFT code, with a search for lower electronic states, 3 runs (80 to 83 atoms): 42 to 670 s each on 16 vCPUs (AMD EPYC, Intel Xeon).", "r²SCAN+rVV10 single point on a slab in our DFT code, with a search for lower electronic states, 2 runs (80 to 83 atoms): 184 to 244 s each on 16 vCPUs (AMD EPYC).", "optB88-vdW single point on a slab in our DFT code, with a search for lower electronic states, 2 runs (80 to 83 atoms): 95 to 99 s each on 16 vCPUs (AMD EPYC, Intel Xeon).", "RPBE single point on a slab in our DFT code, with a search for lower electronic states, 2 runs (80 to 83 atoms): 64 to 84 s each on 16 vCPUs (Intel Xeon).", "searches for saddles and their ends with a learned potential, and not DFT (83 atoms): 14 s on one shared H100.", "rev-vdW-DF2 force constants of an adsorbate by finite differences in our DFT code (83 atoms): 589 s on 16 vCPUs (Intel Xeon)."]}